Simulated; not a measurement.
{"formula": "ScPdCu4", "space_group": "F-43m", "property": "plasma frequency and Fermi velocity", "method": {"name": "r²SCAN", "program": "The DFT code and BoltzTraP2 26.3.1", "known_error": "In our tests on 28 metals, its plasma frequencies missed the measured ones by 13% in the median and were mostly too high, most of all in the magnets Fe and FeSn, at 1.7 and 2.6 times the measured."}, "notes": ["BoltzTraP2 interpolated the bands from 1440 irreducible k-points. The sums over the Fermi surface are at 300 K, without spin–orbit coupling. The plasma frequency is Drude's, unscreened. All electrons are taken to have one mean free path λ, which isn't calculated. Correlations that make electrons heavier are left out."], "values": {"plasma_frequency_eV": 5.04, "rms_fermi_velocity_1e5_m_per_s": 4.18, "resistivity_times_mean_free_path_1e-16_ohm_m2": 10.2}, "structure": {"cell": {"a": 6.852}, "sites": [["Sc", "4a", 0, 0, 0], ["Pd", "4c", 0.25, 0.25, 0.25], ["Cu", "16e", 0.6245, 0.6245, 0.6245]], "relaxed_in": "r²SCAN", "starting_structure": "a calculated one, made by putting other elements into a structure from the Materials Project or the Crystallography Open Database and relaxing it with the learned potential PET-OMat"}, "ground_state": {"method": "r²SCAN", "program": "dft", "energy_above_hull_meV_per_atom": 0, "magnetic_order": "none"}, "notes_on_the_results": {"notes": ["On their own k-mesh, these sums have 0.75 states per eV and atom at the Fermi level."]}, "run_times": {"this_property": ["r²SCAN single point with band energies, 7 runs (6 atoms, 8×8×8 k-mesh): from 10 s (bands at 45 k-points) to 32 s (bands at 320 k-points) on 4 vCPUs (AMD EPYC), summing to 2.5 min.", "r²SCAN single point with band energies, 3 runs (6 atoms, 8×8×8 k-mesh): from 14 s (bands at 560 k-points) to 18 s (bands at 720 k-points) on 16 vCPUs (AMD EPYC), summing to 49 s.", "BoltzTraP2, band interpolation and Boltzmann transport, 5 runs (6 atoms, 4 bands): from 11 s (104 irreducible k-points) to 47 s (1,440 irreducible k-points) on 4 vCPUs (AMD EPYC), summing to 1.7 min.", "Together these used 30 vCPU-minutes."]}}